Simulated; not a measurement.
{"formula": "Rb3Li2PdF9", "space_group": "P-3m1", "property": "orbital make-up of the electronic states", "method": {"name": "r²SCAN, with Löwdin's projections of the states", "program": "our DFT code", "known_error": "In our tests on 61 crystals, our DFT code and VASP agreed within 0.05 eV on a centre and 1 point on a share nine times in ten, but another choice of orbitals often changes a share by 10 to 60% of itself, and typically moves a centre by 0.1 eV, or by 0.3 for an early metal's d and 0.7 for a metal's p."}, "notes": ["Our DFT code projects the states on free atoms' orbitals, made orthogonal by Löwdin's method, and our own script averages over energy, so counts and shares are approximate.", "A shell's centre is the mean energy of the middle 80% of its filled states, over all its element's atoms, and its marks are the means around their 10% and 90% points. Its count includes its share of the bonds, so a formally empty shell has one too.", "What a shell has below the lowest energy that is counted, as in the 2s bands of N, O and F, is left out, so its count can be short.", "Energies are from the valence-band top, and states are counted down to −12 eV, or −17 for Rb 4p. A shell may have gaps between its marks, so its centre is a mean and needn't be a level. Weight in a distant band can pull a mark far out, and the centre too.", "The shares of the highest filled and the lowest empty state are means over any states that are degenerate with them. Those within 0.3 eV can differ, since a flatter band nearby can outweigh that state.", "The rest of the states lies in shells that aren't named, such as most elements' outer s, or in no orbital, as between the atoms. Most metals' empty p shells aren't projected on, so their neighbours' counts and shares take in part of that weight.", "These states are calculated without spin–orbit coupling, which would split Rb 4p.", "The remaining notes are on the crystal's structure and ground state.", "In our tests on compounds of Rh, Ir, Pd, Pt or Au with oxygen or a halogen, the gap in r²SCAN was typically 30 to 50% narrower than HSE06's, which may itself be too wide."], "values": {"filled_shells": {"Rb 4p": {"electrons_per_atom": 6.0, "centre_eV": -7.25, "lower_mark_eV": -7.5, "upper_mark_eV": -6.7}, "Pd 4d": {"electrons_per_atom": 7.6, "centre_eV": -3.63, "lower_mark_eV": -5.9, "upper_mark_eV": -0.5}, "F 2p": {"electrons_per_atom": 5.7, "centre_eV": -1.96, "lower_mark_eV": -4.7, "upper_mark_eV": -0.4}}, "shares_within_0.3_eV_of_the_valence_band_top_percent": {"F 2p": 98, "the rest": 2}, "shares_within_0.3_eV_of_the_conduction_band_bottom_percent": {"Pd 4d": 50, "F 2p": 46, "the rest": 5}, "shares_of_the_highest_filled_state_percent": {"F 2p": 100}, "shares_of_the_lowest_empty_state_percent": {"Pd 4d": 51, "F 2p": 43, "the rest": 6}}, "structure": {"cell": {"a": 5.893, "c": 7.471}, "sites": [["Rb", "1a", 0, 0, 0], ["Rb", "2d", "1/3", "2/3", 0.315], ["Li", "2d", "1/3", "2/3", 0.9108], ["Pd", "1b", 0, 0, 0.5], ["F", "3e", 0.5, 0, 0], ["F", "6i", 0.154, 0.846, 0.6476]], "relaxed_in": "r²SCAN", "starting_structure": "a calculated one from the Alexandria database"}, "ground_state": {"method": "r²SCAN", "program": "our DFT code", "energy_above_hull_meV_per_atom": 18, "magnetic_order": "none"}, "notes_on_the_results": {"notes": ["The highest energy at which Rb 4p holds most of the states is −6.87 eV, and the next band begins 0.90 eV above that."]}, "run_times": {"this_property": ["Our DFT code, r²SCAN single point with density of states (15 atoms, 100 k-points, 968-point k-mesh for the density of states): 14 s on 16 vCPUs (Intel Xeon)."]}}